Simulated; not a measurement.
{"formula": "W3MoSe8", "space_group": "P-6m2", "property": "pair of antisites", "of": {"defect": "Mo and W on each other's sites", "charge": 0}, "method": {"name": "r²SCAN+rVV10 supercell, relaxed in a fixed cell", "program": "dft", "known_error": "It wasn't checked against measurement; in seven tests a larger cell changed it by up to 0.34 eV, and may change it by more where the two atoms aren't neighbours or leave their sites."}, "notes": ["Two nearby atoms of unlike elements, from among Mo and W, were exchanged in a supercell of 108 atoms that repeats every 9.9 Å, and all atoms were relaxed in the fixed cell.", "Only the neutral defect was calculated, though in a crystal with a gap a charged one may cost less.", "An element's sites are numbered in the order in which the structure lists them.", "The values leave out spin–orbit coupling."], "caution": "The crystal's structure or ground state is in some doubt; see the notes after the results.", "values": {"energy_to_exchange_two_nearby_atoms_eV": -0.03}, "structure": {"cell": {"a": 3.301, "c": 26.271}, "sites": [["W", "1a", 0, 0, 0], ["W", "2h", "1/3", "2/3", 0.2502], ["Mo", "1b", 0, 0, 0.5], ["Se", "2g", 0, 0, 0.1869], ["Se", "2g", 0, 0, 0.3136], ["Se", "2h", "1/3", "2/3", 0.0634], ["Se", "2h", "1/3", "2/3", 0.4369]], "relaxed_in": "r²SCAN+rVV10", "starting_structure": "an ordered model of a disordered alloy, made by putting other elements into a structure from the Materials Project or the Crystallography Open Database and relaxing it with the learned potential PET-OMat"}, "ground_state": {"method": "r²SCAN+rVV10", "program": "dft", "energy_above_hull_meV_per_atom": 1, "magnetic_order": "none"}, "notes_on_the_results": {"notes": ["The cheapest pair is Mo–W2 (6.83 Å), whose exchange takes −0.03 eV. Since that is below zero, the crystal is lower with some atoms exchanged than in this order.", "The mean distance to the atoms that were nearest to each site goes from 2.53 to 2.53 Å with W on Mo's site (6 Se) and from 2.53 to 2.53 Å with Mo on W2's site (6 Se).", "The crystal's gap in r²SCAN+rVV10 is 1.04 eV, and the swap leaves no level deep in it, and no free electrons or holes.", "A learned potential (PET-OMat) gave DFT its first guesses, and found no other low minimum by pushing the atoms around this pair, leaving aside any in which it goes back. Also relaxed: Mo–W2 (7.59 Å), at the same energy.", "The remaining notes are on the crystal's structure and ground state.", "At its size, the gap in r²SCAN+rVV10 is typically 20 to 40% too narrow, by our tests, and can be under half the real one."]}, "run_times": {"this_property": ["The learned potential PET-OMat, relaxations of a supercell with an antisite pair (108 atoms, 2 defect positions): 33 s on 16 vCPUs (AMD EPYC).", "r²SCAN+rVV10 relaxation in a fixed cell (108 atoms, 4 k-points, 5 steps): 54 s on 16 vCPUs (AMD EPYC).", "r²SCAN+rVV10 relaxation in a fixed cell, 2 runs (108 atoms, 4 k-points): 5 s (5 steps) and 5 s (4 steps) on one H100 GPU.", "r²SCAN+rVV10 single point (108 atoms, 4 k-points, spin-polarised): 80 s on 16 vCPUs (AMD EPYC).", "r²SCAN+rVV10 single point, 3 runs (108 atoms, 4 k-points, spin-polarised): 5 s each on one H100 GPU, summing to 15 s.", "r²SCAN+rVV10 single point, 3 runs: from 16 s (12 atoms, 81 k-points) to 5.2 min (108 atoms, 9 k-points) on 4 vCPUs, summing to 9.1 min.", "Together these used 81 vCPU-minutes and 25 s of an H100.", "Its runs, timed or not, include those on the perfect crystal."]}}